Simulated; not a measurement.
{"title": "On bare CoO(100), one Co atom takes 2 Cl and then 2 py", "sort": "ligand addition", "process": "A model of a step in thermal atomic layer etching. Materials and reagents are varied systematically, so this pair needn't be a known or workable etch.", "surface": "bare CoO(100). The reacting atom is one of the top Co atoms, chosen for its low coordination. It starts with 5 O as neighbours.", "notation": "Each energy is that of its equation's right side less the left, so it's negative where energy is released. What isn't in square brackets is a gas. py is pyridine.", "series": [{"series": "On oxides, a metal atom takes 2 Cl and then 2 py", "what_changes": "the surface", "here": "bare CoO(100)"}, {"series": "On the (100) face of a rock-salt oxide, a metal atom takes 2 Cl and then 2 py", "what_changes": "the compound", "here": "CoO"}, {"series": "On bare CoO(100), one Co atom takes 2 Cl and then 2 of a neutral base", "what_changes": "the ligand", "here": "py"}, {"series": "On bare CoO(100), one Co atom takes 2 Cl and then one py after another", "what_changes": "their number", "here": 2}], "method": {"slab": "The slab was cut from the crystal, at r²SCAN+rVV10's lattice, as a stoichiometric and nonpolar one whose ending the learned potential PET-MAD chose. Both its sides were relaxed in r²SCAN+rVV10 before its lowest atoms were held. Its ions start in high spin, in an antiferromagnetic order. The searches for lower electronic states keep that order, and no Hubbard U is used. For this record DFT relaxed all but the 32 held atoms of the slab's 128 (Co₆₄O₆₄), in a periodic cell of 11.94 by 12.27 Å at 76° (1.42 nm²) that is 25 Å high.", "dft": "Plane-wave PAW DFT in our DFT code, with a cutoff of 570 eV (around which the plane waves fade out), the Γ point alone, Gaussian smearing of 0.02 eV and a dipole correction. Each gas is one molecule in a box, at the same cutoff. Structures were converged on r²SCAN+rVV10's own forces, to 0.03 eV/Å unless a doubt says otherwise, by our optimiser, in which a learned potential only chooses the next point. Each energy is then a single point with a search for lower electronic states, magnetic ones included. The values in HSE06-D3(BJ), rev-vdW-DF2 and RPBE are such single points on r²SCAN+rVV10's structures, and not those methods' own minima or saddles. RPBE has no dispersion term, so can put a state that dispersion binds, as it does a large adsorbed molecule, far too high.", "search": "Each changed surface was searched with the potential PET-MAD-S 1.6, learned from r²SCAN without spin, with D3(BJ) added, in 480 to 816 relaxations from random starts, short hot dynamics, ligands placed anew, hops of anions and hops of protons. That potential was shown Mg in place of Co, and Zn for the reacting atom. The lowest forms were then annealed and ranked again by a second learned potential, for further starts. Only forms in which every ligand is whole and bonded to the reacting atom, and no other metal atom has moved by over 1.6 Å, were counted. Those counts include a deeper search, from new starts and with more moves of anions, for the surface with 2 Cl and 1 py on its Co atom and 2 H on its O atoms, the surface with 2 Cl and 2 py on its Co atom and 2 H on its O atoms and the surface without its Co atom and with 2 H in its place. Some of its starts had the Cl and OH where other ligands' searches had put them. The vacancy was also searched without the limit on moves, which gained 0.1 eV at most. Molecules' shapes and spins were searched with the learned potential OrbMol-v2. DFT relaxed the lowest one or few of each, and its own lowest is given. A lower form may exist.", "crystal": "The bulk crystal is CoO in the space group Fm-3m, relaxed in r²SCAN+rVV10, with a 8×8×8 mesh of k-points. It starts as an antiferromagnet, and its largest moment in μB ends at 2.6 in HSE06-D3(BJ), 2.4 in RPBE, 2.4 in rev-vdW-DF2 and 2.5 in r²SCAN+rVV10."}, "known_errors": ["This sort of step hasn't been checked against measurements on surfaces.", "A search with twice the effort and another seed led DFT to a form of one of the changed surfaces over 0.1 eV lower in 11 of 46 repeated cases (by up to 1.33 eV). Those repeats were made without any deeper search. On halides, slabs with 1.5 to 2.1 times the atoms changed 12 cases' energies by 0.076 eV on average (2.1% of their mean size), and by at most 0.22. VASP, on the same structures and where it found the same total moments, changed 26 cases' energies by 0.035 eV on average (1.3% of their mean size), and by at most 0.18. A finer k-mesh changed 24 cases' energies by 0.007 eV on average (0.2% of their mean size), and by at most 0.08.", "With two or more ligands on the atom, one search alone can miss a far lower form. ", "Molecules and crystals passed our check of the changes between like cases, against measured or tabulated enthalpies, which include the vibrations that these energies lack. r²SCAN+rVV10's mean errors, with their shares of the enthalpies' mean size, were 0.17 eV (5%) for 19 sublimations of halides, 0.10 eV (9%) for 13 gaseous dimers and adducts, 0.31 eV (33%) for 9 gas reactions that each exchange two to four F for Cl (half of it from InF₃ alone) and 0.33 eV (35%) for 4 reactions that form gaseous acetylacetonates. In the first two groups its values mostly lie above the enthalpies. On r²SCAN+rVV10's structures the four shares were 4, 8, 50 and 52% in HSE06-D3(BJ); 11, 10, 39 and 46% in rev-vdW-DF2; 43, 42, 41 and 53% in RPBE; 4, 5, 35 and 24% in ωB97M-V.", "Energies are electronic ones, extrapolated to no smearing, with no zero-point, thermal or entropy terms and no spin–orbit coupling. They hold for this slab and coverage, and the slab's size wasn't varied for this case.", "These are differences between minima. No barrier was calculated, nor any decomposition of the ligands, and each gas is the one written molecule, though some would condense or form larger ones."], "doubts": ["Some of these results are doubtful; see the notes after them."], "values": [{"quantity": "energy to take up the last ligand", "definition": "[the surface with 2 Cl and 1 py on its Co atom and 2 H on its O atoms] + pyridine → [the surface with 2 Cl and 2 py on its Co atom and 2 H on its O atoms]", "eV": {"HSE06-D3(BJ)": -0.65, "rev-vdW-DF2": -0.51, "RPBE": 0.43}}, {"quantity": "energy for the atom to leave with its ligands", "definition": "[the surface with 2 Cl and 2 py on its Co atom and 2 H on its O atoms] → [the surface without its Co atom and with 2 H in its place] + CoCl₂(py)₂", "eV": {"r²SCAN+rVV10": 2.55, "HSE06-D3(BJ)": 2.61, "rev-vdW-DF2": 2.14, "RPBE": -0.47}, "agreement": "The 3 methods with dispersion agree on the sign, and span 0.47 eV, or 18% of r²SCAN+rVV10's value. RPBE, without dispersion, has the opposite sign to r²SCAN+rVV10."}, {"quantity": "energy of the whole removal from this site", "definition": "[the starting surface] + 2 HCl + 2 pyridine → [the surface without its Co atom and with 2 H in its place] + CoCl₂(py)₂", "eV": {"r²SCAN+rVV10": -2.64, "HSE06-D3(BJ)": -2.34, "rev-vdW-DF2": -3.0, "RPBE": -2.4}, "agreement": "The 3 methods with dispersion agree on the sign, and span 0.66 eV, or 25% of r²SCAN+rVV10's value. RPBE, without dispersion, has the same sign as r²SCAN+rVV10."}, {"quantity": "energy of the whole removal from the bulk crystal", "definition": "[one Co atom's share of the bulk crystal] + 2 HCl + 2 pyridine → CoCl₂(py)₂ + H₂O", "eV": {"r²SCAN+rVV10": -1.97, "HSE06-D3(BJ)": -2.04, "rev-vdW-DF2": -2.01, "RPBE": -2.21}, "agreement": "The 3 methods with dispersion agree on the sign, and span 0.07 eV, or 4% of r²SCAN+rVV10's value. RPBE, without dispersion, has the same sign as r²SCAN+rVV10."}], "notes": ["With 2 Cl and 1 py, the Co atom has moved 3.3 Å from its site, and is already partly removed.", "In the search for the surface with 2 Cl and 2 py on its Co atom and 2 H on its O atoms, DFT met a form 0.26 eV lower in which a ligand was no longer bonded to the reacting atom. That form was passed over, so the state may be metastable.", "With 2 Cl and 2 py, the Co atom has moved 3.2 Å from its site, and is already partly removed.", "In rev-vdW-DF2 a slab has next to no gap where r²SCAN+rVV10 gives it one, so those values are less sure.", "HSE06-D3(BJ)'s values are less sure, since the program warned of the starting surface, the surface with 2 Cl and 1 py on its Co atom and 2 H on its O atoms, the surface with 2 Cl and 2 py on its Co atom and 2 H on its O atoms and the surface without its Co atom and with 2 H in its place (dispersion reference change).", "D3's coefficients for Co switch near these structures, by a step of about 0.08 eV for each such atom, so HSE06-D3(BJ)'s values, and any that build on them, are less sure."], "states": {"about": "All of these are r²SCAN+rVV10's, unless a key names another method. An atom's number is its place in the cell, and a bonded neighbour is any atom within about 1.3 times the sum of the covalent radii. Atoms' moments are Hirshfeld's. A slab's gap and edges are those of the whole thin slab at its k-points, surface states and underside included, so they aren't the material's own. Where a molecule has no bound empty level, its LUMO is a state of its box. The dipole is the whole cell's, and is positive where its positive end is on top. Numbers differ from state to state. Positions are those of the reacting atom, its ligands and their bonded neighbours, or of the atoms around a vacancy, with the vacuum along +z.", "each": [{"state": "the starting surface", "formula": "Co₆₄O₆₄", "bonded_neighbours_Å": {"Co55": "O103 2.09, O106 2.09, O81 2.10, O108 2.12, O105 2.12"}, "bonds_that_tie_it_to_the_surface_Å": {"Co55": [2.09, 2.09, 2.1, 2.12, 2.12]}, "bader_charges_e": {"Co55": 1.3}, "moments_muB": {"cell": 0.0, "Co55": 2.58, "sizes on the other Co": "2.53 to 2.58"}, "gap_eV": {"r²SCAN+rVV10": 1.05, "HSE06-D3(BJ)": 3.11}, "band_edges_from_the_vacuum_eV": {"r²SCAN+rVV10": {"highest_filled": -4.02, "lowest_empty": -2.96}, "HSE06-D3(BJ)": {"highest_filled": -5.07, "lowest_empty": -1.96}}, "dipole_e_Å": -0.01, "positions_Å": "Co55 2.99 6.04 12.30; O81 2.99 5.98 10.21; O103 1.49 7.51 12.33; O105 1.49 4.53 12.33; O106 4.48 7.51 12.33; O108 4.48 4.53 12.33"}, {"state": "the surface with 2 Cl and 1 py on its Co atom and 2 H on its O atoms", "formula": "Co₆₄C₅H₇NO₆₄Cl₂", "other_starts_relaxed_by_dft_lie_higher_by_eV": [0.13, 0.13, 0.13], "bonded_neighbours_Å": {"Co55": "O106 1.90, N133 2.03, Cl131 2.26, Cl130 2.26", "H129": "O108 0.97", "H132": "O103 0.97"}, "bonds_that_tie_it_to_the_surface_Å": {"Co55": [1.9]}, "ligands'_bonds_to_metal_atoms_Å": ["Cl: Cl130–Co55 2.26, Cl130–Co60 2.46", "Cl: Cl131–Co55 2.26, Cl131–Co56 2.48", "py: N133–Co55 2.03"], "rise_from_its_starting_place_Å": 2.01, "bader_charges_e": {"Co55": 1.16, "Cl130": -0.67, "Cl131": -0.67, "N133": -1.33, "sum over the ligands": -1.29}, "moments_muB": {"cell": 0.0, "Co55": 2.47, "sizes on the other Co": "2.49 to 2.58"}, "gap_eV": {"r²SCAN+rVV10": 0.59, "HSE06-D3(BJ)": 2.06}, "dipole_e_Å": 0.12}, {"state": "the surface with 2 Cl and 2 py on its Co atom and 2 H on its O atoms", "formula": "Co₆₄C₁₀H₁₂N₂O₆₄Cl₂", "other_starts_relaxed_by_dft_lie_higher_by_eV": [0.06, 0.11, 0.12, 0.12], "bonded_neighbours_Å": {"Co55": "O106 1.93, N143 2.07, N132 2.12, Cl154 2.38, Cl130 2.55", "H129": "O108 0.97", "H131": "O103 0.97"}, "bonds_that_tie_it_to_the_surface_Å": {"Co55": [1.93]}, "ligands'_bonds_to_metal_atoms_Å": ["Cl: Cl130–Co55 2.55, Cl130–Co56 2.34", "py: N132–Co55 2.12", "py: N143–Co55 2.07", "Cl: Cl154–Co55 2.38, Cl154–Co60 2.41"], "rise_from_its_starting_place_Å": 2.2, "bader_charges_e": {"Co55": 1.21, "Cl130": -0.7, "N132": -1.33, "N143": -1.31, "Cl154": -0.69, "sum over the ligands": -1.31}, "moments_muB": {"cell": 0.0, "Co55": 2.51, "sizes on the other Co": "2.49 to 2.58"}, "gap_eV": {"r²SCAN+rVV10": 0.59, "HSE06-D3(BJ)": 2.15}, "band_edges_from_the_vacuum_eV": {"r²SCAN+rVV10": {"highest_filled": -3.17, "lowest_empty": -2.58}, "HSE06-D3(BJ)": {"highest_filled": -4.16, "lowest_empty": -2.0}}, "dipole_e_Å": 0.65, "positions_Å": "Co55 4.77 7.53 14.51; Co56 3.03 9.19 12.39; Co60 6.17 6.07 12.43; O103 1.18 7.50 12.48; O106 4.69 7.63 12.58; O108 4.47 4.16 12.60; H129 4.48 4.65 13.43; Cl130 2.77 9.10 14.71; H131 1.72 7.48 13.28; N132 6.10 9.09 15.05; C133 7.42 8.80 15.15; C134 8.39 9.78 15.29; C135 8.01 11.12 15.33; C136 6.66 11.42 15.25; C137 5.74 10.39 15.11; H138 7.67 7.75 15.09; H139 9.43 9.49 15.36; H140 8.75 11.90 15.43; H141 6.31 12.44 15.27; H142 4.68 10.58 15.02; N143 3.43 6.37 15.57; C144 3.42 6.35 16.90; C145 2.56 5.55 17.63; C146 1.66 4.73 16.94; C147 1.67 4.75 15.56; C148 2.57 5.59 14.91; H149 4.14 7.00 17.40; H150 2.58 5.57 18.71; H151 0.97 4.10 17.48; H152 1.00 4.14 14.96; H153 2.59 5.61 13.82; Cl154 6.28 5.72 14.82"}, {"state": "pyridine", "formula": "C₅H₅N", "bader_charges_e": {"N1": -1.24}}, {"state": "the surface without its Co atom and with 2 H in its place", "formula": "Co₆₃H₂O₆₄", "other_starts_relaxed_by_dft_lie_higher_by_eV": [0.19], "bonded_neighbours_Å": {"H128": "O105 0.97", "H129": "O104 0.97", "O105": "H128 0.97, Co59 2.07, Co49 2.09, Co25 2.14", "O80": "Co27 2.03, Co23 2.03, Co25 2.05, Co47 2.07, Co14 2.07", "O104": "H129 0.97, Co61 2.03, Co54 2.04, Co27 2.22", "O102": "Co52 2.01, Co55 2.03, Co50 2.05, Co14 2.11", "O107": "Co60 1.94, Co61 2.02, Co59 2.02, Co47 2.08", "Co55": "O102 2.03, O78 2.03, O99 2.03, O96 2.07", "Co61": "O111 2.00, O107 2.02, O104 2.03, O84 2.10", "Co50": "O103 2.00, O73 2.02, O98 2.05, O102 2.05"}, "moments_muB": {"cell": -3.0, "sizes on the other Co": "2.52 to 2.58"}, "gap_eV": {"r²SCAN+rVV10": 1.03, "HSE06-D3(BJ)": 3.08}, "dipole_e_Å": 0.06, "positions_Å": "Co50 -0.12 6.24 12.24; Co55 2.77 9.10 12.23; Co61 3.20 2.97 12.32; O80 2.99 5.97 10.12; O102 1.33 7.68 12.38; O104 1.61 4.23 12.49; O105 4.66 7.39 12.37; O107 4.70 4.32 12.35; H128 3.91 7.10 12.92; H129 1.80 4.95 13.10"}, {"state": "CoCl₂(py)₂", "formula": "CoC₁₀H₁₀N₂Cl₂", "other_starts_relaxed_by_dft_lie_higher_by_eV": [0.41], "bonded_neighbours_Å": {"Co1": "N15 2.02, N4 2.02, Cl3 2.20, Cl2 2.20"}, "bader_charges_e": {"Co1": 1.21, "Cl2": -0.69, "Cl3": -0.69, "N4": -1.31, "N15": -1.31}, "moments_muB": {"molecule": 3.0, "Co1": 2.58, "Cl2": 0.14, "Cl3": 0.14}, "homo_lumo_gap_eV": {"r²SCAN+rVV10": 1.89, "HSE06-D3(BJ)": 3.67}, "positions_Å": "Co1 8.29 12.06 10.18; Cl2 6.12 11.89 9.92; Cl3 9.40 12.92 11.88; N4 8.99 10.17 10.02; C5 8.27 9.23 9.39; C6 8.71 7.92 9.25; C7 9.94 7.57 9.79; C8 10.69 8.54 10.45; C9 10.18 9.83 10.54; H10 7.30 9.55 9.02; H11 8.09 7.20 8.74; H12 10.32 6.56 9.70; H13 11.65 8.31 10.89; H14 10.70 10.62 11.07; N15 8.94 13.08 8.56; C16 8.20 13.14 7.45; C17 8.61 13.82 6.32; C18 9.84 14.48 6.34; C19 10.60 14.43 7.49; C20 10.12 13.73 8.59; H21 7.25 12.63 7.50; H22 7.98 13.84 5.44; H23 10.19 15.02 5.47; H24 11.56 14.93 7.56; H25 10.66 13.67 9.52"}, {"state": "HCl", "formula": "HCl", "bonded_neighbours_Å": {"H1": "Cl2 1.28"}, "bader_charges_e": {"H1": 0.29, "Cl2": -0.29}}, {"state": "H₂O", "formula": "H₂O", "bonded_neighbours_Å": {"H1": "O2 0.96"}, "bader_charges_e": {"H1": 0.57, "O2": -1.14}}]}, "notes_on_the_results": {"doubts": ["The relaxation of the surface without its Co atom and with 2 H in its place ran out of steps, with a largest force of 0.04 eV/Å."]}, "run_times": ["r²SCAN+rVV10 relaxation in our DFT code, with the learned potential PET-MAD choosing the steps, 17 runs (128 to 154 atoms): 1,036 to 11,765 s each on 16 vCPUs (AMD EPYC, Intel Xeon).", "r²SCAN+rVV10 single point in our DFT code, with a search for lower electronic states, 15 runs (128 to 154 atoms): 737 to 3,514 s each on 16 vCPUs (AMD EPYC, Intel Xeon).", "search for low forms with the learned potential PET-MAD and D3(BJ), 20 runs (129 to 154 atoms): 798 to 5,039 s each on 16 vCPUs (AMD EPYC, Intel Xeon).", "search for low forms with the learned potential PET-MAD and D3(BJ) (128 atoms): 2,340 s on 32 vCPUs (AMD EPYC).", "rev-vdW-DF2 single point in our DFT code, with a search for lower electronic states, 5 runs (128 to 154 atoms): 273 to 571 s each on 16 vCPUs (AMD EPYC).", "RPBE single point in our DFT code, with a search for lower electronic states, 5 runs (128 to 154 atoms): 866 to 1,475 s each on 16 vCPUs (AMD EPYC, Intel Xeon 6975P-C).", "HSE06-D3(BJ) single point in our DFT code, with a search for lower electronic states (128 atoms): 78 s on one H200.", "anneals by molecular dynamics, and relaxations with a learned potential, and not DFT, 4 runs (129 to 154 atoms): 122 to 148 s each on one shared H100.", "HSE06-D3(BJ) single point in our DFT code, with a search for lower electronic states, 2 runs (143 to 154 atoms): 156 to 180 s each on one H100.", "search for a molecule's low forms with the learned potential OrbMol-v2, 4 runs (2 to 25 atoms): 8 to 251 s each on 8 vCPUs (AMD EPYC, Intel Xeon).", "r²SCAN+rVV10 relaxation of a molecule in our DFT code, with the learned potential OrbMol-v2 choosing the steps, 5 runs (2 to 25 atoms): 13 to 480 s each on 16 vCPUs (AMD EPYC).", "r²SCAN+rVV10 single point of a molecule in our DFT code, with a search for lower electronic states, 3 runs (2 to 11 atoms): 32 to 74 s each on 8 vCPUs (AMD EPYC).", "rev-vdW-DF2 single point of a molecule in our DFT code, with a search for lower electronic states, 3 runs (2 to 11 atoms): 18 to 30 s each on 8 vCPUs (AMD EPYC).", "RPBE single point of a molecule in our DFT code, with a search for lower electronic states, 3 runs (2 to 11 atoms): 9 to 16 s each on 8 vCPUs (AMD EPYC).", "HSE06-D3(BJ) single point of a molecule in our DFT code, with a search for lower electronic states, 3 runs (2 to 11 atoms): 17 to 37 s each on 8 vCPUs (AMD EPYC).", "ωB97M-V single point of a molecule in our DFT code, with a search for lower electronic states, 3 runs (2 to 11 atoms): 60 to 92 s each on 8 vCPUs (AMD EPYC).", "HSE06-D3(BJ) single point in our DFT code, with a search for lower electronic states, 2 runs (129 atoms): 5,246 to 6,693 s each on 16 vCPUs (AMD EPYC).", "r²SCAN+rVV10 single point of a molecule in our DFT code, with a search for lower electronic states, 2 runs (25 atoms): 148 to 240 s each on 16 vCPUs (AMD EPYC).", "rev-vdW-DF2 single point of a molecule in our DFT code, with a search for lower electronic states (25 atoms): 71 s on 16 vCPUs (AMD EPYC).", "RPBE single point of a molecule in our DFT code, with a search for lower electronic states (25 atoms): 60 s on 16 vCPUs (AMD EPYC).", "HSE06-D3(BJ) single point of a molecule in our DFT code, with a search for lower electronic states (25 atoms): 24 s on one H200.", "ωB97M-V single point of a molecule in our DFT code, with a search for lower electronic states (25 atoms): 47 s on one H200.", "r²SCAN+rVV10 single point of the bulk crystal in our DFT code, with a search for lower electronic states (4 atoms): 20 s on 16 vCPUs (AMD EPYC).", "rev-vdW-DF2 single point of the bulk crystal in our DFT code, with a search for lower electronic states (4 atoms): 9 s on 16 vCPUs (AMD EPYC).", "RPBE single point of the bulk crystal in our DFT code, with a search for lower electronic states (4 atoms): 10 s on 16 vCPUs (AMD EPYC).", "HSE06-D3(BJ) single point of the bulk crystal in our DFT code, with a search for lower electronic states (4 atoms): 21 s on one H200."]}